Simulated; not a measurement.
{"formula": "Ga4AsP3", "space_group": "P-43m", "property": "point defect", "of": {"defect": "As vacancy"}, "method": {"name": "r²SCAN supercell at one k-point, searched from several starting structures in PBEsol, corrected for its size, and set against HSE06's band edges", "program": "VASP 6.6.1, with our DFT code for the band edges and the permittivity, and pydefect 0.10.1 for the correction", "known_error": "Seven anion vacancies' levels were 0.6 eV from measured ones on average; formation energies were 0.5 eV off for Schottky and Frenkel pairs, nearly all in halides, and a like calculation of neutral oxygen vacancies was 0.8 eV off."}, "notes": ["The remaining notes are on the crystal's structure and ground state.", "The gap in r²SCAN is typically 20 to 30% too narrow, by our tests."], "caution": "Some of these results are doubtful; see the notes after them.", "values": {"host_band_gap_eV": 1.94, "stable_charges": [3, 1, -1, -3], "further_charges_may_be_stable": true, "transition_levels": [{"charges": "+3/+1", "above_valence_band_eV": 0.07, "below_conduction_band_eV": 1.87}, {"charges": "+1/-1", "above_valence_band_eV": 0.86, "below_conduction_band_eV": 1.08}, {"charges": "-1/-3", "above_valence_band_eV": 1.86, "below_conduction_band_eV": 0.08}], "formation_energy_with_fermi_level_at_valence_band_top_eV": {"+3": 1.98, "+2": 2.09, "+1": 2.12, "0": 3.1, "-1": 3.85, "-2": 5.76, "-3": 7.58}, "formation_energy_with_fermi_level_in_mid_gap_eV": 2.88, "growth_for_these_energies": {"favours_the_defect": "most", "chemical_potentials_from_elements_at_0_K_eV": {"As": -0.91}, "in_equilibrium_with": ["the phases into which the crystal would decompose, in its place", "elemental Ga", "solid GaP from the Materials Project"]}, "opposite_growth": {"chemical_potentials_from_elements_at_0_K_eV": {"As": 0.0}, "in_equilibrium_with": ["the phases into which the crystal would decompose, in its place", "elemental As"], "adds_to_formation_energy_eV": 0.91}, "capture_of_a_carrier": {"charge_before": 0, "captures": "hole", "zero_phonon_line_eV": 0.98, "relaxation_energy_eV": 0.52, "mean_phonon_energy_meV": 17, "huang_rhys_factor": 30.8, "classical_barrier_to_nonradiative_capture_eV": 0.1, "emission_peak_if_radiative_eV": 0.45, "emission_width_at_300_K_eV": 0.39}}, "structure": {"cell": {"a": 5.505}, "sites": [["Ga", "4e", 0.2542, 0.2542, 0.2542], ["As", "1a", 0, 0, 0], ["P", "3c", 0, 0.5, 0.5]], "relaxed_in": "r²SCAN", "starting_structure": "an ordered model of a disordered alloy, made by putting other elements into a structure from the Materials Project or the Crystallography Open Database and relaxing it with the learned potential PET-OMat"}, "ground_state": {"method": "r²SCAN", "program": "our DFT code", "energy_above_hull_meV_per_atom": 6, "magnetic_order": "none"}, "notes_on_the_results": {"notes": ["Charges from +3 to −3 were calculated, in a supercell of 48 atoms whose images lie 9.5 Å apart. There, at one mean-value k-point, away from Γ, VASP relaxed 19 defect structures with PBEsol, and then, with r²SCAN, the best at each charge that the defect held. A relaxation stops, often at its first step in the second functional, once it is predicted to gain under 4 meV more in the first or 8 meV in the second, and that gain is counted. One that runs out of steps may have up to 50 meV left. The size correction (after Kumagai and Oba) uses a static permittivity of 11.8.", "Aligned by the mean electrostatic potential, HSE06's valence-band top lies 0.23 eV below r²SCAN's, and its conduction-band bottom 0.14 eV above r²SCAN's, whose gap is 1.58 eV with the supercell's settings. Unless it is said below, a deep level stays put while those edges move, so its depth changes by that edge's shift.", "The level (+3/+1) takes more than one electron at once, but there the charge +2 lies 0.04 eV higher, so near that a negative U isn't shown. The level (+1/−1) takes more than one electron at once (negative U), and there the charge 0 lies 0.11 eV higher. The level (−1/−3) takes more than one electron at once, but there the charge −2 lies 0.05 eV higher, so near that a negative U isn't shown.", "At a charge of +3, its 4 nearest Ga (at first 2.42 Å away) move about 0.4 Å outwards. At a charge of +1, its 4 nearest Ga (at first 2.42 Å away) move by up to 0.3 Å outwards and 0.4 Å inwards. At a charge of −1, its 4 nearest Ga (at first 2.42 Å away) move about 0.4 Å inwards. At a charge of −3, its 4 nearest Ga (at first 2.42 Å away) move about 0.6 Å inwards.", "These energies put the crystal 6 meV per atom above its competing phases of other formulas, which is within the functional's error, so it is taken as level with them, which narrows the chemical potentials' range or fixes them.", "At a charge of 0 the defect can capture a hole from the valence-band top, which frees 0.98 eV. The atoms then move, by 6.1 amu^½ Å in mass-weighted distance, and give 0.52 eV to phonons, so the emission peaks at 0.45 eV. Of that relaxation, 0.03 eV is the correction for the cell's size, mostly for the ions' polarisation beyond it. The motion and its forces are only those within the cell. By the forces that set off that motion, the phonons' mean energy is 17 meV, and so the Huang–Rhys factor is 31. That makes the band 0.22 eV wide at half its height in the cold, and 0.39 eV at 300 K. The two states' parabolas cross 0.10 eV up, which is the classical barrier to capture without light. Any error in HSE06's gap passes into these energies. This capture is at the level (+1/0), 0.98 eV above the valence-band top and 0.96 eV below the conduction-band bottom. That isn't among the levels above, since the state at a charge of 0 misses being stable by 0.11 eV where it comes nearest. In that state, with one unpaired electron and 46% of the atoms' spin on three Ga, its 4 nearest Ga (at first 2.42 Å away) move by 0.1 to 0.4 Å inwards. Stiff modes rule the phonons' mean energy, so the Huang–Rhys factor is a lower bound. In our tests in GaN, this method's emission peaks were 0.15 to 0.9 eV too low.", "That near the valence-band top, and at so high a charge, (+3/+1) may not lie in the gap at all, given the error of the correction for the cell's size. That near the conduction-band bottom, and at so high a charge, (−1/−3) may not lie in the gap at all, given the error of the correction for the cell's size.", "The size correction reaches 1.8 eV, so the energy at a charge of −3 is less sure. The level (+3/+1) lies inside r²SCAN's own valence band, and would leave the gap if it moved with that edge to HSE06's. The level (−1/−3) lies inside r²SCAN's own conduction band, and would leave the gap if it moved with that edge to HSE06's."]}, "run_times": {"this_property": ["Our DFT code, r²SCAN single point (8 atoms, 54 k-points): 8 s on 4 vCPUs (AMD EPYC).", "Our DFT code, HSE06 single point with band energies (8 atoms, 54 k-points, bands at 1 k-point): 14 s on 16 vCPUs (AMD EPYC).", "Our DFT code, r²SCAN single point with band energies (8 atoms, 108 k-points, bands at 4 k-points): 9 s on 4 vCPUs (AMD EPYC).", "Our DFT code, r²SCAN DFPT Γ-point phonons, permittivity and Born charges with their ground state (8 atoms, 5×5×5 k-mesh, 7×7×7 k-mesh for the density and further k-points of its own for the field's response): 32 s on 16 vCPUs (AMD EPYC).", "pydefect, finite-size charge corrections, 24 runs: 1 to 3 s each on 4 vCPUs (AMD EPYC), summing to 47 s.", "Its runs, timed or not, include those on the perfect crystal, and any on an element, but not those behind its hull of competing phases."]}}